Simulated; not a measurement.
{"formula": "Zn2P2O7", "space_group": "C2/c", "property": "electric field gradients and quadrupole couplings", "method": {"name": "r²SCAN", "program": "dft", "known_error": "In our tests on 74 crystals, 83 quadrupole couplings of various elements lay typically 10% from the measured ones, and within 25% four times in five, though small ones can be far off."}, "notes": ["The gradients are for atoms at rest. Vzz is the tensor's principal value of largest size. A coupling is the size of eQVzz/h, for the isotope's tabulated quadrupole moment Q (Stone, IAEA, INDC(NDS)-0833, 2021). A site's number counts its element's sites in the structure's order.", "The remaining notes are on the crystal's structure and ground state.", "The gap in r²SCAN is typically 20 to 30% too narrow, by our tests."], "caution": "Some of these results are doubtful; see the notes after them.", "structure": {"cell": {"a": 19.649, "b": 8.263, "c": 9.131, "beta": 99.79}, "sites": [["Zn", "8f", 0.0143, 0.1873, 0.0399], ["Zn", "8f", 0.1632, 0.3184, 0.1617], ["Zn", "8f", 0.1842, 0.3117, 0.7104], ["P", "8f", 0.0658, 0.4794, 0.8614], ["P", "8f", 0.1027, 0.0083, 0.3198], ["P", "8f", 0.2385, 0.0199, 0.5374], ["O", "4e", 0, 0.5897, 0.25], ["O", "8f", 0.0405, 0.0062, 0.9], ["O", "8f", 0.0495, 0.3616, 0.4272], ["O", "8f", 0.0829, 0.3438, 0.9759], ["O", "8f", 0.0942, 0.152, 0.2127], ["O", "8f", 0.1199, 0.1445, 0.7466], ["O", "8f", 0.1233, 0.493, 0.7677], ["O", "8f", 0.1642, 0.0623, 0.4488], ["O", "8f", 0.2113, 0.4896, 0.5729], ["O", "8f", 0.2344, 0.1419, 0.1168], ["O", "8f", 0.2454, 0.3394, 0.3547]], "relaxed_in": "r²SCAN", "starting_structure": "a measured one from the Crystallography Open Database"}, "values": {"sites": {"Zn1": {"Vzz_1e21_V_per_m2": 6.41, "asymmetry": 0.18, "Vzz_axis": "at 87° to its shortest bond (to O)", "isotope": "67Zn", "quadrupole_coupling_size_MHz": 18.9, "highest_NQR_line_MHz": 5.64}, "Zn2": {"Vzz_1e21_V_per_m2": 2.44, "asymmetry": 0.57, "Vzz_axis": "at 87° to its shortest bond (to O)", "isotope": "67Zn", "quadrupole_coupling_size_MHz": 7.19, "highest_NQR_line_MHz": 2.04}, "Zn3": {"Vzz_1e21_V_per_m2": 7.37, "asymmetry": 0.11, "Vzz_axis": "at 85° to its shortest bond (to O)", "isotope": "67Zn", "quadrupole_coupling_size_MHz": 21.7, "highest_NQR_line_MHz": 6.51}, "P1": {"Vzz_1e21_V_per_m2": 5.32, "asymmetry": 0.32}, "P2": {"Vzz_1e21_V_per_m2": 5.97, "asymmetry": 0.31}, "P3": {"Vzz_1e21_V_per_m2": 5.15, "asymmetry": 0.15}, "O1": {"Vzz_1e21_V_per_m2": 14.0, "asymmetry": 0.37, "isotope": "17O", "quadrupole_coupling_size_MHz": 8.69, "highest_NQR_line_MHz": 2.54}, "O2": {"Vzz_1e21_V_per_m2": 9.42, "asymmetry": 0.66, "isotope": "17O", "quadrupole_coupling_size_MHz": 5.83, "highest_NQR_line_MHz": 1.63}, "O3": {"Vzz_1e21_V_per_m2": 10.8, "asymmetry": 0.28, "isotope": "17O", "quadrupole_coupling_size_MHz": 6.71, "highest_NQR_line_MHz": 1.98}, "O4": {"Vzz_1e21_V_per_m2": 9.81, "asymmetry": 0.72, "isotope": "17O", "quadrupole_coupling_size_MHz": 6.07, "highest_NQR_line_MHz": 1.68}, "O5": {"Vzz_1e21_V_per_m2": 9.53, "asymmetry": 0.82, "isotope": "17O", "quadrupole_coupling_size_MHz": 5.9, "highest_NQR_line_MHz": 1.61}, "O6": {"Vzz_1e21_V_per_m2": 10.5, "asymmetry": 0.36, "isotope": "17O", "quadrupole_coupling_size_MHz": 6.51, "highest_NQR_line_MHz": 1.91}, "O7": {"Vzz_1e21_V_per_m2": 9.74, "asymmetry": 0.56, "isotope": "17O", "quadrupole_coupling_size_MHz": 6.03, "highest_NQR_line_MHz": 1.71}, "O8": {"Vzz_1e21_V_per_m2": 14.5, "asymmetry": 0.25, "isotope": "17O", "quadrupole_coupling_size_MHz": 8.97, "highest_NQR_line_MHz": 2.66}, "O9": {"Vzz_1e21_V_per_m2": 9.54, "asymmetry": 0.54, "isotope": "17O", "quadrupole_coupling_size_MHz": 5.91, "highest_NQR_line_MHz": 1.69}, "O10": {"Vzz_1e21_V_per_m2": 9.38, "asymmetry": 0.77, "isotope": "17O", "quadrupole_coupling_size_MHz": 5.81, "highest_NQR_line_MHz": 1.6}, "O11": {"Vzz_1e21_V_per_m2": 9.62, "asymmetry": 0.55, "isotope": "17O", "quadrupole_coupling_size_MHz": 5.96, "highest_NQR_line_MHz": 1.7}}}, "ground_state": {"method": "r²SCAN", "program": "dft", "energy_above_hull_meV_per_atom": 0, "magnetic_order": "none"}, "notes_on_the_results": {"notes": ["Where the asymmetry is near 1, Vzz's sign and axis say little."]}, "run_times": {"this_property": ["r²SCAN single point with electric field gradients (66 atoms, 64 k-points): 37 s on 16 vCPUs (AMD EPYC)."]}}